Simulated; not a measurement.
{"formula": "BaCuSeF", "space_group": "P4/nmm", "property": "point defect", "of": {"defect": "Pm on Cu's site"}, "method": {"name": "r²SCAN supercell at one k-point, searched from several starting structures in PBEsol, corrected for its size, and set against HSE06's band edges, with the 4f electrons of Pm held in the core, as many as Pm³⁺ has", "program": "VASP 6.6.1, with our DFT code for the band edges and the permittivity, and pydefect 0.10.1 for the correction", "known_error": "This sort of defect wasn't checked systematically, but donors' levels deeper than 0.1 eV were 0.4 eV from measured ones on average, and anion vacancies' 0.6 eV; any level at which the 4f shell of Pm gains or loses an electron is missing, and so is any charge that needs one; formation energies were 0.5 eV off for Schottky and Frenkel pairs, nearly all in halides, and a like calculation of neutral oxygen vacancies was 0.8 eV off."}, "notes": ["Charges from +2 to −4 were calculated, in a supercell of 64 atoms whose images lie 11.9 Å apart. There, at one mean-value k-point, away from Γ, VASP relaxed 30 defect structures with PBEsol, and then, with r²SCAN, the best at each charge that the defect held. A relaxation stops, often at its first step in the second functional, once it is predicted to gain under 4 meV more in the first or 8 meV in the second, and that gain is counted. One that runs out of steps may have up to 50 meV left. The size correction (after Kumagai and Oba) uses a static permittivity of 12.3 to 13.3 by axis.", "F₂ is taken as no richer than at 1000 K and 1 bar, and all else is at 0 K.", "The remaining notes are on the crystal's structure and ground state.", "r²SCAN puts Cu's and Ag's filled d levels too high, so such a compound's gap is typically 0.6 to 1.1 eV too narrow, and can close."], "caution": "Some of these results are doubtful; see the notes after them.", "values": {"host_band_gap_eV": 2.55, "stable_charges": [2, 1, 0, -1, -2], "transition_levels": [{"charges": "+2/+1", "above_valence_band_eV": 1.53, "below_conduction_band_eV": 1.02}, {"charges": "+1/0", "above_valence_band_eV": 1.64, "below_conduction_band_eV": 0.91}, {"charges": "0/-1", "above_valence_band_eV": 2.11, "below_conduction_band_eV": 0.44}, {"charges": "-1/-2", "above_valence_band_eV": 2.25, "below_conduction_band_eV": 0.29}], "formation_energy_with_fermi_level_at_valence_band_top_eV": {"+2": 2.34, "+1": 3.87, "0": 5.5, "-1": 7.61, "-2": 9.87, "-3": 12.5, "-4": 15.45}, "formation_energy_with_fermi_level_in_mid_gap_eV": 4.88, "growth_for_these_energies": {"favours_the_defect": "most", "chemical_potentials_from_elements_at_0_K_eV": {"Pm": -5.2, "Cu": 0.0}, "in_equilibrium_with": ["elemental Cu", "solid BaSe from the Materials Project", "solid PmF₃ (structure by analogy)"]}, "unpaired_electrons_outside_4f_shells": {"+2": 0, "+1": 1, "0": 0, "-1": 1, "-2": 0}, "capture_of_a_carrier": {"charge_before": 1, "captures": "hole", "zero_phonon_line_eV": 1.53, "relaxation_energy_eV": 0.35, "mean_phonon_energy_meV": 18, "huang_rhys_factor": 19.6, "classical_barrier_to_nonradiative_capture_eV": 0.97, "emission_peak_if_radiative_eV": 1.17, "emission_width_at_300_K_eV": 0.33}}, "structure": {"origin_choice": 2, "cell": {"a": 4.221, "c": 9.17}, "sites": [["Ba", "2c", 0.25, 0.25, 0.3288], ["Cu", "2a", 0.75, 0.25, 0], ["Se", "2c", 0.25, 0.25, 0.8483], ["F", "2b", 0.75, 0.25, 0.5]], "relaxed_in": "r²SCAN", "starting_structure": "a calculated one from the Materials Project"}, "ground_state": {"method": "r²SCAN", "program": "our DFT code", "energy_above_hull_meV_per_atom": 0, "magnetic_order": "none"}, "notes_on_the_results": {"notes": ["Aligned by the mean electrostatic potential, HSE06's valence-band top lies 0.64 eV below r²SCAN's, and its conduction-band bottom 0.16 eV above r²SCAN's, whose gap is 1.75 eV with the supercell's settings. Unless it is said below, a deep level stays put while those edges move, so its depth changes by that edge's shift.", "At a charge of +2, it has 4 Se at 2.70 Å and 4 Cu at 3.15 to 3.18 Å, where Cu had 4 Se at 2.53 Å and 4 Cu at 2.99 Å. At a charge of +1, with one unpaired electron and 66% of the atoms' spin on one Pm, it has 4 Se at 2.71 to 2.76 Å and 4 Cu at 3.19 Å, where Cu had 4 Se at 2.53 Å and 4 Cu at 2.99 Å. At a charge of 0, it has 4 Se at 2.76 to 2.85 Å and 6 Cu at 2.84 to 3.33 Å, where Cu had 4 Se at 2.53 Å and 4 Cu at 2.99 Å, and lies 0.4 Å off the site, and 2 Cu atoms have moved 0.8 to 0.9 Å towards the defect's site. At a charge of −1, with one unpaired electron, it has 4 Se at 2.78 to 2.88 Å and 6 Cu at 2.91 to 3.33 Å, where Cu had 4 Se at 2.53 Å and 4 Cu at 2.99 Å, and lies 0.4 Å off the site, and 2 Cu atoms have moved 1.1 Å towards the defect's site. At a charge of −2, it has 6 Cu at 2.80 to 3.36 Å, 4 Se at 2.82 to 2.90 Å and 3 Ba at 3.67 to 3.86 Å, where Cu had 4 Se at 2.53 Å, 4 Cu at 2.99 Å and 3 Ba at 3.68 Å, and lies 0.4 Å off the site, and 2 Cu atoms have moved 1.1 Å towards the defect's site.", "At a charge of −4 it or the atoms near it can rearrange, but the best such structure that was found misses being stable by 0.49 eV where it comes nearest: it has 7 Cu at 2.86 to 3.34 Å, 4 Se at 2.89 to 2.99 Å and 3 Ba at 3.75 to 3.88 Å, where Cu had 4 Se at 2.53 Å, 4 Cu at 2.99 Å and 3 Ba at 3.68 Å, and 3 Cu atoms have moved 1.2 to 1.4 Å towards the defect's site.", "At a charge of +1 the defect can capture a hole from the valence-band top, which frees 1.53 eV. The atoms then move, by 3.3 amu^½ Å in mass-weighted distance, and give 0.35 eV to phonons, so the emission peaks at 1.17 eV. Of that relaxation, 0.17 eV is the correction for the cell's size, mostly for the ions' polarisation beyond it. The motion and its forces are only those within the cell. By the forces that set off that motion, the phonons' mean energy is 18 meV, and so the Huang–Rhys factor is 20. That makes the band 0.19 eV wide at half its height in the cold, and 0.33 eV at 300 K. The two states' parabolas cross 0.97 eV up, which is the classical barrier to capture without light. Any error in HSE06's gap passes into these energies. Stiff modes rule the phonons' mean energy, so the Huang–Rhys factor is a lower bound. This isn't the light of a transition within Pm's own d or f shells, which wasn't calculated. In our tests in GaN, this method's emission peaks were 0.15 to 0.9 eV too low.", "The 4f electrons of Pm are held in the core, so any band edge, level or trapping that they would bring is left out. That near the conduction-band bottom, and at so high a charge, (−1/−2) may not lie in the gap at all, given the error of the correction for the cell's size.", "The size correction reaches 1.6 eV, so the energy at a charge of −4 is less sure. The charges +1 and −1 are stable by 0.07 eV at most, which is within this method's error, so they may not all be stable. Only the nearest neighbours are listed, so longer bonds may be left out. HSE06 often makes so wide a gap too narrow, by a few tenths of an eV or, in the widest, by over 2 eV, so levels may lie further from one edge or both than is given, and one just inside the true gap may be missed. The edges' error also passes into the formation energies of charged states, and of those with a shallow or localised carrier."]}, "run_times": {"this_property": ["Our DFT code, r²SCAN single point (8 atoms, 64 k-points): 8 s on 4 vCPUs (AMD EPYC).", "Our DFT code, HSE06 single point (8 atoms, 64 k-points): 27 s on 16 vCPUs (AMD EPYC).", "Our DFT code, r²SCAN single point with band energies (8 atoms, 128 k-points, bands at 4 k-points): 11 s on 4 vCPUs (AMD EPYC).", "Our DFT code, r²SCAN DFPT Γ-point phonons, permittivity and Born charges with their ground state (8 atoms, 100 k-points, further k-points of its own for the field's response): 45 s on 16 vCPUs (AMD EPYC).", "pydefect, finite-size charge corrections, 31 runs: 1 to 4 s each on 4 vCPUs, summing to 80 s.", "Its runs, timed or not, include those on the perfect crystal, and any on an element, but not those behind its hull of competing phases."]}}